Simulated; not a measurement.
{"formula": "AlN", "space_group": "P4_2/mnm", "property": "point defect", "of": {"defect": "interstitial H"}, "method": {"name": "HSE06 supercell at one k-point, with the atoms held where r²SCAN left them after a search in PBEsol, and corrected for its size", "program": "VASP 6.6.1, with our DFT code for the band gap and the permittivities, and pydefect 0.10.1 for the correction", "known_error": "Hydrogen's levels were 0.09 eV from measured ones on average in eight semiconductors, though in wide gaps it came out deep where a shallow state is also seen."}, "notes": ["Charges from +1 to −1 were calculated, in a supercell of 64 atoms whose images lie 9.7 Å apart. There, at one mean-value k-point, away from Γ, VASP relaxed eleven defect structures with PBEsol, and then, with r²SCAN, the best at each charge that the defect held. A relaxation stops, often at its first step in the second functional, once it is predicted to gain under 4 meV more in the first or 8 meV in the second, and that gain is counted. One that runs out of steps may have up to 50 meV left. The size correction (after Kumagai and Oba) uses a static permittivity of 6.9 to 8.3 by axis.", "Only the nearest neighbours are listed, so longer bonds may be left out.", "The remaining notes are on the crystal's structure and ground state.", "The gap in r²SCAN is typically 20 to 30% too narrow, by our tests."], "caution": "Some of these results are doubtful; see the notes after them.", "values": {"host_band_gap_eV": 5.2, "stable_charges": [1, -1], "transition_levels": [{"charges": "+1/-1", "above_valence_band_eV": 3.39, "below_conduction_band_eV": 1.82}]}, "structure": {"cell": {"a": 5.286, "c": 3.1}, "sites": [["Al", "4f", 0.1768, 0.1768, 0], ["N", "4g", 0.1848, 0.8152, 0]], "relaxed_in": "r²SCAN", "starting_structure": "a calculated one from the Open Quantum Materials Database"}, "ground_state": {"method": "r²SCAN", "program": "our DFT code", "energy_above_hull_meV_per_atom": 33, "magnetic_order": "none"}, "notes_on_the_results": {"notes": ["VASP then ran HSE06 on three of the defect's structures and on the perfect cell, with the atoms held. Those are the states that were stable in r²SCAN or might become so, and the hybrid hasn't tested any other charge. The valence-band top is the perfect cell's highest level, moved by r²SCAN's step from its k-point to the true top, and the gap of 5.2 eV is HSE06's by our DFT code.", "As the Fermi level rises through the gap, the defect's charge goes from +1 to −1. (+1/−1) lies 3.39 eV above the valence-band top and 1.82 eV below the conduction-band bottom. It takes more than one electron at once (negative U), and there the charge 0 lies 0.71 eV higher.", "Counting from the valence-band top, the study from r²SCAN's energies, in the same gap, has (+1/−1) at 3.41 eV.", "At a charge of +1, it has 1 N at 1.04 Å. At a charge of −1, it has 4 Al at 1.96 Å and 4 N at 2.26 Å.", "HSE06 often makes so wide a gap too narrow, by a few tenths of an eV or, in the widest, by over 2 eV, so levels may lie further from one edge or both than is given, and one just inside the true gap may be missed.", "The remaining notes are on the crystal's structure and ground state.", "The crystal lies 33 meV per atom above another structure of this formula, a measured one (COD 9008860) in space group P6_3mc."]}, "run_times": {"this_property": ["Our DFT code, r²SCAN single point (8 atoms, 90 k-points): 4 s on 4 vCPUs (AMD EPYC).", "Our DFT code, HSE06 single point with band energies (8 atoms, 54 k-points, bands at 1 k-point): 7 s on 16 vCPUs (AMD EPYC).", "Our DFT code, r²SCAN single point with band energies (8 atoms, 250 k-points, bands at 4 k-points): 5 s on 4 vCPUs (AMD EPYC).", "Our DFT code, r²SCAN DFPT Γ-point phonons, permittivity and Born charges with their ground state (8 atoms, 90 k-points, further k-points of its own for the field's response): 16 s on 4 vCPUs (AMD EPYC).", "pydefect, finite-size charge corrections, 13 runs: 2 to 3 s each on 4 vCPUs (AMD EPYC), summing to 28 s.", "Its runs, timed or not, include those on the perfect crystal, and the semilocal search for the defect's structures."]}}